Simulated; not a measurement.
{"formula": "Ti4GeN2S", "space_group": "P-6m2", "property": "Bader charges", "method": {"name": "r²SCAN, with Bader's analysis of the density", "program": "our DFT code", "known_error": "In our tests on over 100 crystals, our DFT code's and VASP's mean charges of an element differed by 0.01 e in the median, and by about 0.3 e at most, in perchlorates, where our DFT code's match a calculation with all the electrons."}, "notes": ["Sites are numbered by element in the order of the structure's list, and are given only where an element's atoms differ by 0.05 e or more.", "A Bader charge is not an oxidation state: in a salt it's usually smaller, and in an alloy it also counts how the atoms share the space.", "Our own script averages the atoms' charges, and gives any maximum of the density on a bond between two like atoms of a non-metal or metalloid to those atoms.", "Electrons between the atoms, as in an electride, count as an atom's unless the density has a maximum there."], "values": {"mean_charges_e": {"Ti": 1.56, "Ge": -1.09, "N": -1.91, "S": -1.33}, "charges_of_unlike_sites_e": {"Ti1": 1.61, "Ti2": 1.51}, "mean_basin_volumes_Å3": {"Ti": 9.0, "Ge": 21.7, "N": 11.8, "S": 18.4}}, "structure": {"cell": {"a": 3.125, "c": 11.81}, "sites": [["Ti", "2g", 0, 0, 0.3557], ["Ti", "2h", "1/3", "2/3", 0.1715], ["Ge", "1a", 0, 0, 0], ["N", "2i", "2/3", "1/3", 0.2623], ["S", "1d", "1/3", "2/3", 0.5]], "relaxed_in": "r²SCAN", "starting_structure": "a calculated one from the Open Quantum Materials Database"}, "ground_state": {"method": "r²SCAN", "program": "our DFT code", "energy_above_hull_meV_per_atom": 41, "magnetic_order": "none"}, "run_times": {"this_property": ["Our DFT code, r²SCAN single point with Bader charges (8 atoms, 1,280 k-points): 20 s on 4 vCPUs (AMD EPYC)."]}}